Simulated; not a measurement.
{"formula": "Ba2BiScO5", "space_group": "Cmc2_1", "property": "refractive index and optical absorption", "method": {"name": "r²SCAN by independent particles, moved to HSE06's gap, without excitons, local fields, phonons or spin–orbit coupling", "program": "dft", "known_error": "In our tests on 54 crystals with direct gaps over 1.2 eV, it missed the refractive index measured below the gap by 3% on average, while Abbe numbers were about a quarter too high, and absorption near the edge was often only half the measured."}, "notes": ["If p, d or f levels of Bi form a band edge, spin–orbit coupling mixes them, which can brighten a weak or forbidden transition, though not one that parity forbids, and can shrink the spread between polarisations.", "The onsets share the error of HSE06's gap. In our tests on 56 compounds of Tl, Pb or Bi, HSE06 without spin–orbit coupling missed the measured gap by 0.5 eV on average, and was usually too wide.", "Coordinates of k are in the reciprocal axes of the conventional cell.", "The remaining notes are on the crystal's structure and ground state.", "With spin–orbit coupling a gap in r²SCAN is usually too narrow, so it needn't be nearer the real one than the gap without."], "caution": "Some of these results are doubtful; see the notes after them.", "values": {"refractive_index_at_long_wavelengths": 2.14, "electronic_permittivity": 4.57, "refractive_index_at_589_nm": 2.21, "refractive_index_at_589_nm_by_polarisation": {"along a": 2.27, "along b": 2.18, "along c": 2.19}, "birefringence_at_long_wavelengths": 0.081, "birefringence_at_589_nm": 0.089, "abbe_number": 20, "onset_of_direct_absorption_at_1_per_μm_eV": 3.51, "onset_above_band_gap_eV": 0.44, "onset_of_direct_absorption_at_10_per_μm_eV": 4.48, "direct_absorption_at_589_nm_per_μm": 0, "efficiency_of_an_ideal_solar_cell_0.5_μm_thick_by_direct_absorption_percent": 1.1}, "structure": {"cell": {"a": 3.636, "b": 15.029, "c": 11.19}, "sites": [["Ba", "4a", 0, 0.1057, 0], ["Ba", "4a", 0, 0.1351, 0.3874], ["Bi", "4a", 0, 0.2118, 0.6801], ["Sc", "4a", 0, 0.4712, 0.2291], ["O", "4a", 0, 0.0655, 0.6557], ["O", "4a", 0, 0.286, 0.0397], ["O", "4a", 0, 0.3293, 0.3048], ["O", "4a", 0, 0.3995, 0.6796], ["O", "4a", 0, 0.4932, 0.8986]], "relaxed_in": "r²SCAN", "starting_structure": "a calculated one from the Alexandria database"}, "ground_state": {"method": "r²SCAN", "program": "dft", "energy_above_hull_meV_per_atom": 99, "magnetic_order": "none"}, "notes_on_the_results": {"notes": ["Every transition is moved up by 0.74 eV, which makes the least direct gap 3.41 eV, as in HSE06. The band gap in HSE06 is 3.07 eV, and without phonons nothing is absorbed between the two.", "The transition across r²SCAN's least direct gap, at a point near k = (0, 0.3, 0), is forbidden or nearly so: its Kane energy 2|p|²/m is under 0.01 eV. The first transition at that point whose mean Kane energy is 1 eV or more lies 1.55 eV higher.", "Some polarisation reaches 1 per μm at 3.48 eV, and at 4.19 eV all of them do, a spread of 0.71 eV. By axis, it is first reached at 4.09 eV along a, 3.57 eV along b and 3.48 eV along c.", "Up to 10 eV, the mean ε₂, smoothed by 0.1 eV, has peaks of 0.79 at 3.7 eV, 4.3 at 5.1 eV, 5.8 at 6.8 eV and 5.3 at 9.1 eV.", "Sunlight (AM1.5G) offers 1.5 mA/cm² above the band gap of 3.07 eV, of which a film 500 nm thick on a mirror, with no reflection at its front, absorbs 0.4 by direct transitions. With only the radiative loss of a perfect absorber with that gap, a film's efficiency would be 1.1%. With so indirect a gap a real film also absorbs with a phonon's help, as silicon does, and could be far more efficient.", "Spin–orbit coupling, which is left out, narrows the least direct gap by 0.30 eV, and may move the onsets by as much. A solar cell's efficiency could be far from this one.", "The remaining notes are on the crystal's structure and ground state.", "Without spin–orbit coupling, a wide gap in r²SCAN of an oxide of Bi is typically within about 10% of the measured edge of absorption."]}, "run_times": {"this_property": ["HSE06 single point with band energies (18 atoms, 40 k-points, bands at 4 k-points): 47 s on 16 vCPUs (AMD EPYC).", "r²SCAN single point with independent-particle optics (18 atoms, 81 k-points, 168 bands, k·p interpolation between the k-points): 1.8 min on 4 vCPUs (AMD EPYC).", "r²SCAN single point with independent-particle optics (18 atoms, 81 k-points, 1 k-point for the optics, 61 empty bands): 51 s on 4 vCPUs (AMD EPYC).", "Together these used 23 vCPU-minutes."]}}